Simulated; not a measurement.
{"property": "core-level binding energies and their shifts (XPS)", "surface": "Ge(100)-(2×1), with one OH and one H on each dimer, and every OH on the same side of the row", "species": "What this step leaves on the surface.", "step": "First ligand exchange, on Ge(100)-(2×1), with one OH and one H on each dimer, and every OH on the same side of the row: ZrCl₄ binds at O–H and loses Cl as HCl", "equation": "O–H* + ZrCl₄ → O–ZrCl₃* + HCl", "notation": "A star marks what is bound to the surface.", "molecules": ["ZrCl₄, zirconium tetrachloride", "HCl, hydrogen chloride"], "structure_from": "r²SCAN+rVV10 in our DFT code relaxed it, after a search with a learned potential. In that functional the step's energy is -0.69 eV, where a negative one is downhill. That doesn't show that the step occurs, and the product may have lower forms.", "series": ["Core levels after a step on several surfaces: ZrCl₄ binds at X–H and loses Cl as HCl, changing the surface", "Core levels after a step on Ge(100)-(2×1), with one OH and one H on each dimer, and every OH on the same side of the row: MCl₄ binds at O–H and loses Cl as HCl, changing the central atom M", "Core levels after a step on Ge(100)-(2×1), with one OH and one H on each dimer, and every OH on the same side of the row: ZrL₄ binds at O–H and loses L as HL, changing the ligand L"], "slab": "The slab was cut from the bulk crystal, with 7 atomic layers and an H-capped back. The lowest 2 layers and their H are held. The best arrangements from annealing with the learned potential PET-MAD-S were at most 0.01 eV lower in DFT. Here its cell has 56 Ge, 4 O, 23 H, Zr and 3 Cl in all, on 1.28 nm², which makes 0.78 of the added species per nm².", "definition": "A binding energy is the energy that takes one electron out of that atom's core shell, with the other electrons relaxed and the nuclei held, as in the main line of an X-ray photoelectron spectrum (XPS). It counts from the clean face's vacuum level, with the substrate's own lines held where they are on the clean face, as spectra are aligned in practice. A measured spectrum counts from the sample's Fermi level, and so lies several eV lower, so it's the distances between the lines here, the substrate's included, that compare with one. A shift is this line less the other, so that a positive one is a higher binding energy. Its initial-state part is the change in the depth of the shell's Kohn–Sham level without a hole, and its final-state part is the rest, which is negative where the hole is better screened. Satellites, multiplets and vibrations are left out.", "method": "Plane-wave PAW DFT in VASP 6.6.1, in r²SCAN, HSE06 and PBEsol, all on that one structure, with a cutoff of 450 eV, real-space projectors, Gaussian smearing of 0.05 eV, a shifted 2×2 mesh, and the Coulomb kernel cut off across the vacuum. The PAW files are Ge_d, O, H, Zr_sv and Cl_GW. Each energy is the difference of two self-consistent total energies, with and without the hole (ΔSCF). The hole is spherical and has no spin, and the rest of the core is frozen. The runs have no spin. The electron leaves the slab. Our own classical correction turns the thin slab, with a hole in every cell, into a thick solid with one hole. It treats the hole as a charge in a layered dielectric (after Komsa and Pasquarello, Phys. Rev. Lett. 110, 095505, 2013), whose permittivity is the slab's own answer to a field in r²SCAN. With a hole the bands' fillings are held, with few or no empty bands, so VASP's warnings of too few bands and of their order are expected. The energy is minimised until a step gains under 3 meV, or for at most 16 steps (twice, if those still gain over 30), in PBEsol from the ground state's orbitals, and then in each other functional from the last one's. That aims at the state which grows out of the ground state, though where the hole pulls an empty level down, electrons can drift into it. Ge's 3d shell is in the valence, so a hole in its 3p shell stands in for one in 3d. HSE06 took one point of that mesh, plus r²SCAN's change from there to the whole mesh. Charges are Bader's, from critic2, and count the hole's own. They're only a rough guide to a shift, since a hole makes its atom's basin swell, and the border between two atoms of one element moves easily. So a species' gain of Bader electrons overstates what the hole draws from the slab, most of all where its atom is bonded to the surface. A bond here is a distance within about 0.4 Å of the sum of two covalent radii.", "scale": "The calculation gives only differences, so each functional is made to match one measured line of each element, which no shift depends on: Zr 3d5/2 at 178.8 eV from the Fermi level in zirconium (as given by the X-Ray Data Booklet), with HSE06 made to match r²SCAN on ZrCl4 gas instead; Cl 2p3/2 at 207.39 eV in HCl gas (as given by Beach, 1985); O 1s at 539.9 eV in H2O gas (as given by Ozaki et al., 2016); Ge 3d5/2 at 36.85 eV in GeH4 gas (our estimate from the unresolved doublet's 36.9 eV in Perry and Jolly, 1973, on a later calibration). ", "known_errors": "Our lab check was on bare and ended faces of Si, Ge, diamond and SiC, small organic molecules on Si and Ge, and bare III–V faces. r²SCAN missed 31 measured shifts between two lines of one element in one sample by 0.12 eV on average, or 25% of their mean size (HSE06 by 0.12 eV and PBEsol by 0.14 eV), and by 0.6 at most, and had the right sign in 24 of the 25 of 0.2 eV or more. It missed 6 distances between lines of unlike elements by 0.17 eV on average, or 0.06% (HSE06 by 0.16 eV and PBEsol by 0.24 eV), and by 0.3 at most. In a change of those from one species or surface to another it missed by 0.23 eV, or 25% of the changes' mean size. That met our own marks. It had no case like this one, with such a species on this sort of substrate, so these values' errors may be larger. A transition metal's own line in a compound is less sure: r²SCAN missed 6 measured shifts of Ti, Cr, Fe and Co between gases by 0.45 eV on average, or 18% (HSE06 by 0.30 eV). The scale of Zr is set in a metallic crystal, and carries over to other materials less well. On such scales r²SCAN's binding energies of gases were off from measurements by -0.1 to +0.1 eV for Sn, -1.2 to -0.3 eV for Ti, -1.1 to -0.3 eV for Cr, +0.3 to +0.4 eV for Fe and +0.2 to +0.9 eV for Co (at most 0.3%), and no other element was tested. A distance between such a line and another element's has that error too, and shifts between like compounds should be surer. On the molecules by which we chose the PAW files, r²SCAN's shifts differed on average from those of all-electron PySCF, whose whole core relaxes, by 0.05 eV for Zr (2%; 4 molecules; 0.05 eV in the final-state part alone), 0.09 eV for Cl (3%; 7 molecules; 0.03 eV in the final-state part alone), 0.03 eV for O (2%; 8 molecules; 0.05 eV in the final-state part alone) and 0.04 eV for Ge (1%; 5 molecules; 0.10 eV in the final-state part alone). In tests on a few insulators and semiconductors, a line moved by 0.03 eV on average and 0.16 at most with the holes twice as far apart, at the same coverage (21 holes, in PBEsol); by 0.03 eV on average and 0.10 at most with a thicker slab (9 holes, in PBEsol); by 0.01 eV on average and 0.08 at most with a finer k-mesh (15 holes, in PBEsol); by 0.03 eV on average and 0.13 at most with a cutoff of 600 eV and exact projectors (9 holes, in r²SCAN). No shift of a surface species from a free molecule was checked against measurements, and such a one also has the error of the face's vacuum level. The lines are for this coverage, and include the field of the species in the other cells. In three PBEsol tests outside metals, a quarter of the coverage moved a line by 0.14 to 0.37 eV, or 14 to 27% of the species' change to the vacuum level. A line also depends on its structure: bonds 0.02 Å shorter moved one molecule's Hf 4f by 0.22 eV.", "substrate": {"about": "Its own lines are of a hole on one atom near the clean slab's middle, which is only 6 Å under its outermost atoms, moved by their initial-state shifts to the mean of that element's atoms there.", "binding_energy_eV": {"Ge 3d5/2": {"r²SCAN": 33.84, "HSE06": 33.95, "PBEsol": 33.87}}, "standard_deviation_of_those_atoms'_levels_in_r²SCAN_eV": {"Ge": 0.11}, "electronic_permittivity_in_the_slab's_middle_in_r²SCAN": 14.8, "change_of_the_vacuum_level_from_the_clean_face's_in_r²SCAN_eV": 0.84}, "lines": [{"line": "Zr 3d5/2", "atom": "Zr1", "which_is": "Zr in Cl3Zr, bonded to 3 Cl, and to 2 O of the surface", "atoms_like_it_with_itself": 1, "bond_lengths_ang": {"Cl": [2.35, 2.43, 2.44], "surface O": [1.91, 2.26]}, "height_over_the_clean_face's_outermost_heavy_atom_ang": 1.1, "doubt": "Its energy was slow to settle, probably as electrons drifted into a level that the hole pulls down. So every functional's value may include some or all of that transfer, and a measured line may be split, or lie higher. ", "binding_energy_eV": {"r²SCAN": 186.48, "HSE06": 186.52, "PBEsol": 186.06}, "shifts": [{"from": "free ZrCl4's Zr bonded to 4 Cl", "eV": {"r²SCAN": -2.87, "HSE06": -2.83, "PBEsol": -2.89}, "initial-state_part_in_r²SCAN_eV": -1.24, "final-state_part_in_r²SCAN_eV": -1.63}], "in_r²SCAN": {"bader_charge_without_and_with_the_hole_e": [2.45, 2.39], "species'_gain_of_bader_electrons_with_the_hole": 0.49, "correction_for_the_hole's_images_already_included_eV": 2.78}}, {"line": "Cl 2p3/2", "atom": "Cl2", "which_is": "Cl in Cl3Zr, bonded to Zr", "atoms_like_it_with_itself": 3, "bond_lengths_ang": {"Zr": [2.44]}, "height_over_the_clean_face's_outermost_heavy_atom_ang": -0.2, "binding_energy_eV": {"r²SCAN": 202.87, "HSE06": 202.91, "PBEsol": 202.89}, "shifts": [{"from": "free ZrCl4's Cl bonded to Zr", "eV": {"r²SCAN": -3.12, "HSE06": -3.12, "PBEsol": -3.12}, "initial-state_part_in_r²SCAN_eV": -1.42, "final-state_part_in_r²SCAN_eV": -1.7}], "in_r²SCAN": {"bader_charge_without_and_with_the_hole_e": [-0.69, 0.01], "species'_gain_of_bader_electrons_with_the_hole": 0.17, "range_of_the_like_atoms'_initial-state_shifts_from_this_one_eV": [-0.12, 0.04], "correction_for_the_hole's_images_already_included_eV": 2.66}}, {"line": "O 1s", "atom": "O3", "which_is": "surface O bonded to H and Ge, and to Zr of the species", "atoms_like_it_with_itself": 1, "bond_lengths_ang": {"H": [0.97], "Ge": [1.9], "species Zr": [2.26]}, "height_over_the_clean_face's_outermost_heavy_atom_ang": 0.1, "binding_energy_eV": {"r²SCAN": 536.94, "HSE06": 536.97, "PBEsol": 536.88}, "in_r²SCAN": {"bader_charge_without_and_with_the_hole_e": [-1.26, null], "correction_for_the_hole's_images_already_included_eV": 2.64}}, {"line": "O 1s", "atom": "O4", "which_is": "surface O bonded to Ge, and to Zr of the species", "atoms_like_it_with_itself": 1, "bond_lengths_ang": {"Ge": [1.81], "species Zr": [1.91]}, "height_over_the_clean_face's_outermost_heavy_atom_ang": 0.1, "binding_energy_eV": {"r²SCAN": 535.16, "HSE06": 535.15, "PBEsol": 535.23}, "in_r²SCAN": {"bader_charge_without_and_with_the_hole_e": [-1.2, -0.75], "correction_for_the_hole's_images_already_included_eV": 2.66}}], "agreement_of_the_functionals": {"shifts_whose_sign_they_agree_on": 2, "shifts_whose_sign_they_disagree_on": 0, "their_mean_span": "0.03 eV, or 1% of the shifts' mean size"}, "clean_face's_top_atoms'_binding_energies_in_r²SCAN_eV": ["O bonded to H and Ge, 0.0 Å deep: 536.06"], "structure": {"about": "In Å, with z along the outward normal. The atoms with lines are numbered, and the rest of the species and the slab's nearest atoms follow.", "cell_ang": [[11.313, 0.0, 0.0], [0.0, 11.313, 0.0], [0.0, 0.0, 24.0]], "atoms": ["Zr1 0.00 0.00 0.00", "Cl2 -1.80 1.00 -1.30", "O3 -1.03 -1.78 -0.93", "O4 1.38 0.83 -1.02", "Cl -0.35 1.19 2.00", "Cl 1.26 -1.88 0.88", "H -0.67 -2.54 -0.44", "Ge 1.86 0.59 -2.74", "Ge -0.93 -2.22 -2.78", "H -4.66 1.39 -1.23", "H -1.71 4.19 -1.23", "H 1.13 -4.33 -1.28", "Ge -3.06 2.68 -3.94", "Ge 0.81 -4.01 -2.74", "Ge 3.63 -1.17 -2.71", "Ge -0.05 -0.29 -4.00", "H 3.97 -1.52 -1.26", "Ge -4.94 1.72 -2.69"]}, "run_times": ["the ground state of a slab in VASP, in PBEsol and then r²SCAN, with its answer to a field (87 atoms): 1,471 s on 16 vCPUs (Intel Xeon).", "the ground state of a slab in VASP, in PBEsol and then r²SCAN and then HSE06 (87 atoms): 3,311 s on 16 vCPUs (AMD EPYC).", "a core hole of a slab in VASP, in PBEsol and then r²SCAN, 4 runs (87 atoms): 657 to 888 s each on 16 vCPUs (AMD EPYC, Intel Xeon).", "a core hole of a slab in VASP, in PBEsol and then r²SCAN and then HSE06, 4 runs (87 atoms): 1,087 to 2,407 s each on 16 vCPUs (AMD EPYC, Intel Xeon)."]}